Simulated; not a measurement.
{"formula": "Ti4TaGe3", "space_group": "I4/mcm", "property": "Bader charges", "method": {"name": "r²SCAN, with Bader's analysis of the density", "program": "our DFT code", "known_error": "In our tests on over 100 crystals, our DFT code's and VASP's mean charges of an element differed by 0.01 e in the median, and by about 0.3 e at most, in perchlorates, where our DFT code's match a calculation with all the electrons."}, "notes": ["Sites are numbered by element in the order of the structure's list, and are given only where an element's atoms differ by 0.05 e or more.", "A Bader charge is not an oxidation state: in a salt it's usually smaller, and in an alloy it also counts how the atoms share the space.", "Our own script averages the atoms' charges, and gives any maximum of the density on a bond between two like atoms of a non-metal or metalloid to those atoms.", "Electrons between the atoms, as in an electride, count as an atom's unless the density has a maximum there.", "The values leave out spin–orbit coupling."], "structure": {"cell": {"a": 9.994, "c": 5.168}, "sites": [["Ti", "16k", 0.0766, 0.2215, 0], ["Ta", "4b", 0, 0.5, 0.25], ["Ge", "4a", 0, 0, 0.25], ["Ge", "8h", 0.1653, 0.6653, 0]], "relaxed_in": "r²SCAN", "starting_structure": "a calculated one from the Alexandria database"}, "values": {"mean_charges_e": {"Ti": 1.13, "Ta": 0.33, "Ge": -1.61}, "charges_of_unlike_sites_e": {"Ge1": -1.54, "Ge2": -1.65}, "mean_basin_volumes_Å3": {"Ti": 11.6, "Ta": 17.1, "Ge": 21.8}}, "ground_state": {"method": "r²SCAN", "program": "our DFT code", "energy_above_hull_meV_per_atom": 23, "magnetic_order": "none"}, "run_times": {"this_property": ["Our DFT code, r²SCAN single point with Bader charges (16 atoms, 360 k-points): 57 s on 4 vCPUs (AMD EPYC)."]}}